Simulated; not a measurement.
{"formula": "Cr", "space_group": "Im-3m", "property": "sound speeds, the Debye temperature, and rough estimates of the thermal conductivity", "method": {"name": "Christoffel's equation for sound, starting from the crystal as relaxed in PBE", "program": "dft", "run_in": "PBE", "by_quantity": ["Debye temperature, longitudinal speed of sound, transverse speed of sound: PBE, from the elastic constants"], "in_general": "The elastic constants, from strained cells in the ground state's own method, give the speeds and the Debye temperature. Cahill's model gives the conductivity of a glass, and Slack's formula a rough one for the crystal, with no scattering calculated and the anharmonicity guessed from Poisson's ratio. In our test on 51 measured crystals, with r²SCAN's elastic constants, Slack's was typically off by a factor of 2.6, either way. The ground state's own program gives the stresses. Our own scripts fit the elastic constants to them, and apply the published formulas."}, "structure": {"cell": {"a": 2.866}, "sites": [["Cr", "2a", 0, 0, 0]], "relaxed_in": "PBE", "starting_structure": "a measured one from the Crystallography Open Database"}, "values": {"longitudinal_sound_speed_of_a_polycrystal_in_km/s": 6.96, "shear_sound_speed_of_a_polycrystal_in_km/s": 4.16, "Debye_mean_of_the_sound_speeds_in_km/s": 4.56, "highest_sound_speed_in_any_direction_in_km/s": 7.71, "lowest_sound_speed_in_any_direction_in_km/s": 3.65, "acoustic_impedance_of_a_polycrystal_in_MRayl": 51.1, "Debye_temperature_from_the_elastic_constants_in_K": 597, "least_lattice_thermal_conductivity_at_300_K_by_Cahill's_model_in_W/(m_K)": 1.31, "lattice_thermal_conductivity_at_300_K_by_Slack's_formula_in_W/(m_K)": null}, "notes_on_the_results": {"notes": ["Sound, from the elastic constants by the DFT code's PBE: in a polycrystal 6.96 km/s lengthwise and 4.16 in shear, from a bulk modulus of 186 GPa, a shear modulus of 127 GPa and a density of 7.34 g/cm³. Its acoustic impedance is 51.1 MRayl.", "The three waves' speeds in km/s are 7.71, 3.65 and 3.65 along a. Over all directions they range from 3.65 to 7.71.", "Debye temperature: 597 K, from a mean speed of 4.56 km/s, which is over the single crystal's directions and weights the slowest waves most.", "Cahill's model gives 1.31 W/(m K) at 300 K for the conductivity that its lattice would have as a glass, which is roughly the least that it could have.", "In PBE it is a metal, whose electrons carry and scatter heat, so Slack's estimate is left out."]}, "run_times": {"this_calculation": ["PBE relaxation in a fixed cell for the elastic constants, 2 runs (2 atoms, 28×28×28 k-mesh, spin-polarised, 1 step): 12 to 27 s each on 16 vCPUs (AMD EPYC).", "PBE relaxation in a fixed cell for the elastic constants (2 atoms, 28×28×28 k-mesh, spin-polarised, 1 step): 8 s on 4 vCPUs (AMD EPYC).", "Together these used 11 vCPU-minutes."]}}